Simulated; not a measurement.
{"formula": "Sr2Zn4Ga3Ge", "space_group": "P-4m2", "property": "relaxed structure and formation energy", "method": {"name": "r²SCAN", "program": "dft", "known_error": "On alloys and other crystals with few anions or none in our tests, it missed measured formation enthalpies by 0.05 eV per atom and volumes by 1.5% on average. Its competing phases and elements may have used any of our builds. Put on one zero, their energies agreed within 0.13 meV per atom in nine of ten, but about one magnetic run in fifty ended in another state."}, "notes": ["A learned potential took the relaxation's first steps, and DFT finished it. No distortion of lower symmetry was looked for, except any that an order of spins or orbitals brings, so the crystal may be unstable against one.", "The hull is built from a list of measured and predicted phases of these elements, in the same method. Most of those were relaxed by a learned potential and then loosely by DFT, which in a few left the potential's cell as it was.", "The states at the Fermi level are averaged over about 0.1 eV.", "A label such as Zn1 counts that element's sites, in the structure's order.", "The formation energy is relative to fcc Sr (ferromagnetic in r²SCAN, unlike the real metal; the moments lower that metal by about 8 meV per Sr atom), hcp Zn, α-Ga and diamond Ge.", "Our list of phases has no other structure of this formula, so none was compared."], "values": {"formation_energy_eV_per_atom": -0.391, "energy_above_hull_meV_per_atom": 50, "cohesive_energy_eV_per_atom": 2.58, "band_gap_eV": 0.0, "states_at_fermi_level_per_eV_per_atom": 0.36, "unenhanced_sommerfeld_coefficient_mJ_per_K2_per_mol_of_atoms": 0.84, "density_g_per_cm3": 5.9, "volume_Å3_per_atom": 20.21, "magnetic_order": "none", "dimensions_of_bonding": 3, "is_polar": false, "nearest_neighbours_Å": {"Zn–Ga": 2.53, "Zn–Ge": 2.61, "Sr–Zn": 3.31}, "neighbours": {"Sr": "8 Zn (4 at 3.31 and 4 at 3.45 Å), 6 Ga (4 at 3.32 and 2 at 3.46 Å) and 2 Ge at 3.46 Å", "Zn1 and Zn2": "4 Ga at 2.58 Å, 4 Zn at 3.07 Å and 4 Sr at 3.45 Å [distorted cuboctahedron]", "Zn3": "3 Ga (1 at 2.53 and 2 at 2.61 Å), 2 Ge at 2.61 Å and 4 Sr at 3.31 Å", "Ga1": "4 Zn at 2.61 Å, 4 Ge at 3.07 Å and 4 Sr at 3.46 Å [distorted cuboctahedron]", "Ga2": "5 Zn (1 at 2.53 and 4 at 2.58 Å) and 4 Sr at 3.32 Å", "Ge": "4 Zn at 2.61 Å, 4 Ga at 3.07 Å and 4 Sr at 3.46 Å [distorted cuboctahedron]"}, "lowest_mixture_of_other_formulas": [{"formula": "Sr4Zn51", "space_group": "R-3", "share_of_atoms": 0.314, "formation_energy_eV_per_atom": -0.219, "structure_is_from": "the Materials Project"}, {"formula": "SrGa4", "space_group": "I4/mmm", "share_of_atoms": 0.3, "formation_energy_eV_per_atom": -0.479, "structure_is_from": "the Materials Project"}, {"formula": "SrZnGe", "space_group": "P6_3/mmc", "share_of_atoms": 0.3, "formation_energy_eV_per_atom": -0.63, "structure_is_by_analogy": true}, {"formula": "Sr2ZnGa7", "space_group": "P-4m2", "share_of_atoms": 0.086, "formation_energy_eV_per_atom": -0.468, "structure_is_from": "Alexandria"}], "energy_above_that_mixture_meV_per_atom": 50}, "structure": {"cell": {"a": 4.336, "c": 10.754}, "sites": [["Sr", "2g", 0, 0.5, 0.2493], ["Zn", "1a", 0, 0, 0], ["Zn", "1b", 0.5, 0.5, 0], ["Zn", "2g", 0, 0.5, 0.6348], ["Ga", "1c", 0.5, 0.5, 0.5], ["Ga", "2g", 0, 0.5, 0.8696], ["Ge", "1d", 0, 0, 0.5]], "relaxed_in": "r²SCAN", "before_relaxation": {"source": "a calculated one from the Alexandria database", "space_group": "P-4m2", "cell": {"a": 4.397, "c": 10.825}, "sites": [["Sr", "2g", 0, 0.5, 0.249], ["Zn", "1a", 0, 0, 0], ["Zn", "1b", 0.5, 0.5, 0], ["Zn", "2g", 0, 0.5, 0.6347], ["Ga", "1c", 0.5, 0.5, 0.5], ["Ga", "2g", 0, 0.5, 0.8695], ["Ge", "1d", 0, 0, 0.5]]}}, "notes_on_the_results": {"notes": ["No lower state came from starting with parallel spins."]}, "run_times": {"relaxation_and_ground_state": ["The learned potential PET-MAD, first guess at the structure, which DFT may not use (10 atoms): 12 s on 4 vCPUs (AMD EPYC).", "r²SCAN single point, 5 runs (10 atoms): from 16 s (192 k-points, light settings) to 28 s (432 k-points) on 4 vCPUs (AMD EPYC), summing to 1.8 min.", "r²SCAN relaxation, 2 runs (10 atoms): 10 s (196 k-points, 5 steps) and 14 s (432 k-points, 4 steps) on 16 vCPUs (AMD EPYC).", "r²SCAN single point with band energies (10 atoms, 256 k-points, bands at 121 k-points): 15 s on 16 vCPUs (AMD EPYC).", "Together these used 19 vCPU-minutes."]}}